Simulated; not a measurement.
{"material": "Al0.67Sc0.33N with Y on 16.7% of the cation sites, as a (0001) film at +2% biaxial strain", "wanted": "its permittivity, stiffness and piezoelectric constants", "series": ["Wurtzites with 8 Y on cation sites, in a cell of 48 formula units, as a film at +2% strain: the host changes", "Al0.67Sc0.33N with 8 X on cation sites, in a cell of 48 formula units, as a film at +2% strain: the element X changes", "Al0.67Sc0.33N with n Y on cation sites, in a cell of 48 formula units, as a film at +2% strain: the number n changes", "Al0.67Sc0.33N with 8 Y on cation sites, in a cell of 48 formula units, as a film: the strain changes"], "method": "Plane-wave PAW DFT in our DFT code, at 0 K, in a neutral periodic cell of 48 formula units, Al24Sc16Y8N48, with a smooth cutoff centred at 570 eV (510 in HSE06). Structures were searched with the learned potential PET-MAD, and relaxed on the forces of r²SCAN+rVV10. The cations are in one fixed quasi-random arrangement. The film is a bulk cell with no surfaces, whose plane is held at this strain from the same composition's stress-free wurtzite phase (positive is tensile). Its height is free. Values in r²SCAN, PBEsol and LDA are each relaxed again in that functional, on its own lattice. Gaps are between the last filled and the first empty level on four k-points that include Γ, after a search for lower electronic states, and HSE06's are on the r²SCAN+rVV10 structures. Optical permittivities and Born charges are by perturbation theory, on k-points that our DFT code refines. The ions' harmonic response, the stiffness and the Berry phases are by finite differences on the k-point (¼, ¼, ¼).", "definitions": "Permittivities are relative and at fixed strain, stiffnesses are at fixed field, and piezoelectric constants are the proper ones. All are those of one domain, with no part from moving walls, hopping defects or a change of phase. Axis 3 is c, from a cation to the anion that it bonds along c, and the tensors are averaged about it. d33f = e33/C33 and e31f = e31 − e33·C13/C33 are a clamped film's, kt² = e33²/(e33² + ε₀·ε33·C33), and the sound speed is the longitudinal one at open circuit. Stiffnesses are the slopes of the stress in the strained state, and C13 is that of σ3. The effective polar frequency is that at which one vibration with all the Born charges' strength would give the ions' part of the permittivity. The shifts are means along axis 3, for a field or a strain along it, and linearity is tested only there. Coordinations are Hoppe's effective ones.", "known_errors": ["Mean errors of r²SCAN+rVV10 against measurements at room temperature, with marks that were set beforehand: undoped wurtzites' stiffness, 5% on 15 values (mark 10%); undoped wurtzites' piezoelectric constants, 17% on 6 values (mark 20%); undoped wurtzites' static permittivity, 8% on 5 values (mark 15%); AlScN's stiffness, 5% on 14 values (mark 10%) and 8% on 6 changes with doping (mark 50%); AlScN's piezoelectric constants e, 10% on 11 values (mark 20%) and 22% on 2 changes with doping (mark 50%); AlScN's piezoelectric constants d, 13% on 7 values (mark 30%); d33 in wurtzite alloys other than AlScN, 57% on 4 values (mark 30%), which misses; their gain in d33, 37% on 6 changes with doping (mark 50%); AlN alloys' coupling, 36% on 7 values (mark 30%) and 65% on 2 changes with doping (mark 50%), which misses; AlN alloys' sound speed, 6% on 5 values (mark 7%) and 20% on 3 changes with doping (mark 50%); AlN alloys' static permittivity, 19% on 8 values (mark 20%); wurtzites' optical permittivity, 12% on 11 values (mark 10%) and 37% on 5 changes with doping (mark 50%), which misses.", "For AlN and its alloys alone, the sizes were off by these amounts: static permittivity −35 to +15% (9 values); constants e −13 to +24% (14 values); constants d −22 to +28% (9 values); coupling −4 to +94% (7 values); stiffness −16 to +14% (19 values); optical permittivity −6 to −3% (3 values).", "Most alloys' measured values are films' or resonators', and laboratories differ by up to about half, so that error may not all be the method's. Strained films, GaN's piezoelectric constants and hosts other than AlN, GaN and ZnO weren't checked against measurements.", "Against denser k-meshes, in three alloys, the semilocal permittivities, stiffnesses and e33 moved by 0.2% at most, and the shears' e by under 2%.", "In 8 polar cells VASP, along our DFT code's patterns of shifts, differed on average by 12.6% in the ions' part of ε33, 1.2% in e33 and 0.3% in C33.", "In 12 nitride alloys, the standard deviation between two or three quasi-random arrangements was 0 to 8% in e33, 1 to 12% in d33f and 0 to 5% in ε33."], "phases": {"wurtzite": {"static_permittivity_33": {"r²SCAN+rVV10": 18.51, "r²SCAN": 18.23, "PBEsol": 21.27, "LDA": 21.84}, "static_permittivity_11": {"r²SCAN+rVV10": 11.02, "r²SCAN": 11.08, "PBEsol": 11.64, "LDA": 11.47}, "optical_permittivity_33": {"r²SCAN+rVV10": 5.73, "r²SCAN": 5.68, "PBEsol": 6.41, "LDA": 6.4}, "optical_permittivity_11": {"r²SCAN+rVV10": 5.46, "r²SCAN": 5.42, "PBEsol": 5.99, "LDA": 5.97}, "e33_C_per_m2": {"r²SCAN+rVV10": 3.54, "r²SCAN": 3.4, "PBEsol": 3.99, "LDA": 4.24}, "e31_C_per_m2": {"r²SCAN+rVV10": -0.76, "r²SCAN": -0.73, "PBEsol": -0.84, "LDA": -0.92}, "e15_C_per_m2": {"r²SCAN+rVV10": -0.12, "r²SCAN": -0.11, "PBEsol": -0.12, "LDA": -0.13}, "d33f_pm_per_V": {"r²SCAN+rVV10": 24.19, "r²SCAN": 22.96, "PBEsol": 31.79, "LDA": 32.14}, "e31f_C_per_m2": {"r²SCAN+rVV10": -3.75, "r²SCAN": -3.51, "PBEsol": -4.77, "LDA": -5.16}, "thickness_coupling_kt2_percent": {"r²SCAN+rVV10": 34.3, "r²SCAN": 32.6, "PBEsol": 40.3, "LDA": 41.3}, "C33_GPa": {"r²SCAN+rVV10": 146, "r²SCAN": 148, "PBEsol": 126, "LDA": 132}, "C11_GPa": {"r²SCAN+rVV10": 245, "r²SCAN": 243, "PBEsol": 237, "LDA": 250}, "C12_GPa": {"r²SCAN+rVV10": 142, "r²SCAN": 136, "PBEsol": 144, "LDA": 155}, "C13_GPa": {"r²SCAN+rVV10": 124, "r²SCAN": 121, "PBEsol": 124, "LDA": 132}, "C44_GPa": {"r²SCAN+rVV10": 111, "r²SCAN": 108, "PBEsol": 109, "LDA": 115}, "sound_speed_along_c_km_per_s": {"r²SCAN+rVV10": 7.7, "r²SCAN": 7.67, "PBEsol": 7.44, "LDA": 7.59}, "gap_eV": {"r²SCAN+rVV10": 2.6, "r²SCAN": 2.72, "PBEsol": 1.98, "LDA": 1.83, "HSE06": 3.38}, "lattice_constants_A": {"r²SCAN+rVV10": [3.472, 4.848], "r²SCAN": [3.472, 4.883], "PBEsol": [3.481, 4.775], "LDA": [3.46, 4.704]}, "what_explains_them_in_r²SCAN+rVV10": {"c_over_a": 1.396, "mean_u": 0.4253, "least_and_most_buckling_of_a_column_A": [0.11, 0.55], "volume_per_cation_site_A3": 25.31, "density_g_per_cm3": 3.76, "by_element": {"Al": {"coordination": 3.9, "bond_A": 1.933, "bader_charge_e": 2.48, "born_charge_11_33_e": [2.7, 2.8], "shift_against_N_pm_per_MV_per_cm": 0.44, "shift_against_N_pm_per_percent_of_strain": 1.8}, "Sc": {"coordination": 4.2, "bond_A": 2.126, "bader_charge_e": 1.89, "born_charge_11_33_e": [3.01, 3.39], "shift_against_N_pm_per_MV_per_cm": 0.69, "shift_against_N_pm_per_percent_of_strain": 2.24}, "Y": {"coordination": 4.4, "bond_A": 2.261, "bader_charge_e": 1.97, "born_charge_11_33_e": [3.19, 3.52], "shift_against_N_pm_per_MV_per_cm": 0.64, "shift_against_N_pm_per_percent_of_strain": 1.84}, "N": {"coordination": 3.7, "bond_A": 2.014, "bader_charge_e": -2.2, "born_charge_11_33_e": [-2.89, -3.12]}}, "mean_stress_in_the_plane_GPa": 3.9, "effective_polar_frequency_11_33_per_cm": [536, 381], "ions'_part_of_the_permittivity_33": {"linear": 12.79, "between fields of ±1 MV/cm": 12.78}, "with_the_ions_clamped": {"e33_C_per_m2": -0.3, "C33_GPa": 314}, "ions'_part_of_e33_C_per_m2": {"linear": 3.85, "between strains of ±0.5%": 3.85}}}}, "changes": {"from": "Al0.67Sc0.33N with Y on 16.7% of the cation sites, as a (0001) film at 0% biaxial strain", "the wurtzite phase's static permittivity along c": {"r²SCAN+rVV10": 2.74, "r²SCAN": 2.57, "PBEsol": 4.05, "LDA": 4.68, "methods_agree_on_the_sign": "yes"}, "the wurtzite phase's e33, in C/m²": {"r²SCAN+rVV10": 0.6, "r²SCAN": 0.58, "PBEsol": 0.79, "LDA": 0.86, "methods_agree_on_the_sign": "yes"}, "the wurtzite phase's d33 with its plane clamped, in pm/V": {"r²SCAN+rVV10": 6.7, "r²SCAN": 6.4, "PBEsol": 9.96, "LDA": 9.77, "methods_agree_on_the_sign": "yes"}, "the wurtzite phase's thickness coupling kt², in %": {"r²SCAN+rVV10": 7.4, "r²SCAN": 7.4, "PBEsol": 8.9, "LDA": 8.1, "methods_agree_on_the_sign": "yes"}, "the wurtzite phase's C33, in GPa": {"r²SCAN+rVV10": -22, "r²SCAN": -22, "PBEsol": -21, "LDA": -19, "methods_agree_on_the_sign": "yes"}}, "r²SCAN+rVV10_structure_of_the_wurtzite_phase": {"cell_A": [[10.416, 0.0, 0.0], [0.0, 12.028, 0.0], [0.0, 0.0, 9.696]], "fractional_positions": {"Al": "0.0014 0.0091 0.0084; 0.1661 0.2388 0.0147; 0.9893 0.1531 0.2516; 0.9941 0.0061 0.5072; 0.9971 0.1544 0.7602; 0.1596 0.9303 0.2579; 0.0042 0.5064 0.5118; 0.0010 0.6797 0.7681; 0.1576 0.9251 0.7567; 0.3469 0.1631 0.2602; 0.5066 0.4038 0.2699; 0.5158 0.2471 0.5070; 0.3412 0.4949 0.0218; 0.4964 0.7548 0.0104; 0.5005 0.9201 0.2538; 0.4922 0.7525 0.5028; 0.4923 0.9164 0.7620; 0.8407 0.2381 0.0086; 0.6671 0.1694 0.2488; 0.8314 0.2367 0.5027; 0.6747 0.1581 0.7636; 0.8353 0.9298 0.2526; 0.6655 0.4943 0.5001; 0.8428 0.9276 0.7660", "Sc": "0.1689 0.4090 0.2340; 0.0021 0.4925 0.9914; 0.1697 0.7641 0.9882; 0.1632 0.7604 0.5028; 0.3263 0.0012 0.0026; 0.4957 0.2492 0.9916; 0.3354 0.9929 0.4884; 0.3312 0.1586 0.7393; 0.4977 0.4097 0.7270; 0.3363 0.6786 0.2379; 0.3371 0.5071 0.4767; 0.3325 0.6719 0.7491; 0.6655 0.0019 0.9932; 0.8344 0.4014 0.2540; 0.8299 0.7670 0.9945; 0.6555 0.6692 0.2445", "Y": "0.1593 0.2399 0.4785; 0.1758 0.4140 0.7473; 0.0019 0.6704 0.2325; 0.6654 0.0094 0.4968; 0.8403 0.3990 0.7317; 0.6613 0.4920 0.9953; 0.8342 0.7558 0.4946; 0.6606 0.6750 0.7422", "N": "0.9994 0.0009 0.2017; 0.1670 0.2273 0.2192; 0.9741 0.1546 0.4441; 0.1554 0.4261 0.4660; 0.9990 0.0007 0.7049; 0.1489 0.2313 0.7081; 0.0028 0.1659 0.9597; 0.1825 0.4055 0.9929; 0.9975 0.4881 0.2024; 0.1753 0.7783 0.2076; 0.0087 0.6570 0.4636; 0.1488 0.9334 0.4536; 0.0040 0.5250 0.7208; 0.1556 0.7639 0.7305; 0.9992 0.6714 0.9726; 0.1507 0.9339 0.9516; 0.3351 0.0043 0.2261; 0.5009 0.2481 0.2102; 0.3632 0.1664 0.4616; 0.5126 0.4046 0.4699; 0.3291 0.9871 0.7145; 0.5194 0.2325 0.7078; 0.3208 0.1688 0.9571; 0.4762 0.4147 0.9456; 0.3529 0.4925 0.2252; 0.4984 0.7688 0.2035; 0.3358 0.6816 0.4595; 0.4988 0.9012 0.4470; 0.3428 0.5102 0.6891; 0.4869 0.7701 0.6982; 0.3429 0.6580 0.9789; 0.4909 0.9062 0.9567; 0.6620 0.0065 0.2203; 0.8345 0.2287 0.2018; 0.6706 0.1903 0.4418; 0.8412 0.4129 0.4799; 0.6645 0.9950 0.7370; 0.8344 0.2121 0.6969; 0.6792 0.1725 0.9572; 0.8427 0.3923 0.9678; 0.6585 0.4867 0.2286; 0.8197 0.7715 0.2208; 0.6446 0.6562 0.4722; 0.8490 0.9316 0.4469; 0.6644 0.4939 0.7082; 0.8500 0.7692 0.7369; 0.6543 0.6795 0.9798; 0.8471 0.9371 0.9606"}}, "run_times": ["one phase's search with PET-MAD, and its r²SCAN+rVV10 relaxations in our DFT code, 2 runs (96 atoms): 206 to 239 s each on 8 vCPUs (AMD EPYC).", "one phase's r²SCAN+rVV10 relaxations in our DFT code as a clamped film, with starts and steps from PET-MAD (96 atoms): 239 s on 8 vCPUs (Intel Xeon).", "r²SCAN+rVV10 relaxations and responses to fields and strains, for 1 phase, in our DFT code (96 atoms): 735 s on 16 vCPUs (AMD EPYC).", "the phases relaxed again in r²SCAN, in our DFT code, with steps from PET-MAD (96 atoms): 243 s on 8 vCPUs (Intel Xeon).", "r²SCAN relaxations and responses to fields and strains, for 1 phase, in our DFT code (96 atoms): 699 s on 16 vCPUs (AMD EPYC).", "the phases relaxed again in PBEsol, in our DFT code, with steps from PET-MAD (96 atoms): 250 s on 8 vCPUs (Intel Xeon).", "PBEsol relaxations and responses to fields and strains, for 1 phase, in our DFT code (96 atoms): 1,198 s on 16 vCPUs (Intel Xeon).", "the phases relaxed again in LDA, in our DFT code, with steps from PET-MAD (96 atoms): 251 s on 8 vCPUs (Intel Xeon).", "LDA relaxations and responses to fields and strains, for 1 phase, in our DFT code (96 atoms): 890 s on 16 vCPUs (AMD EPYC).", "HSE06 single points in our DFT code, with a search for lower electronic states (96 atoms): 216 s on 16 vCPUs (Intel Xeon)."]}